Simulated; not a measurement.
{"series": "Core levels after adsorption of the methylaluminium chlorides on amorphous HfO₂ with 6.7 F per nm²", "what_changes": "the number of Cl", "about": "These values are gathered from the members' own records, and the series may have further members that aren't given here. A pair of members is compared in the methods that have both. The methods disagree on it if two put it in opposite orders, each by more than any stated margin, and it's otherwise too close to tell if one is within that margin. Signs are counted likewise. A percentage is null where the mean size is within the margin. Agreement between methods doesn't show that they're right.", "quantities": [{"quantity": "Al 2p3/2 binding energy from the clean face's vacuum level, in eV", "methods_and_checks": ["Plane-wave PAW DFT in VASP 6.6.1, as the difference of total energies with and without a core hole, corrected on a surface for the hole's periodic images. Each functional takes the same structure, which r²SCAN+rVV10 in our DFT code relaxed, mostly from a learned potential's proposal. Each element's binding energies are tied to one measured line, so the functionals' agreement on their size shows little, and it's their changes between members that test them. The runs have a frozen core, and on our test molecules r²SCAN's 2p shifts of Al, Si, P and S were on average 6 to 7% larger than all-electron PySCF's, by up to 0.6 eV, and some metals' were off by as large a share or more. A small shift whose initial- and final-state parts nearly cancel can be off by a larger one. A member with unlike atoms of an element gives the sort that its note names. Unless the quantity names an element, that atom can be of another element from one member to the next, as the one that binds comes first. Outside metals each face has its own zero, its vacuum level, so a change of binding energy between faces includes that of their potentials, and spectra wouldn't show it as it stands. Members can differ in their site and coverage, and their own records have the known errors."], "members": [{"member": "AlMe3", "note": "2p3/2 of Al in AlMe3, bonded to 3 C, and to O of the surface; its sort is unchecked against measurements", "r²SCAN": 78.27, "HSE06": 78.23, "PBEsol": 78.16}, {"member": "AlMe2Cl", "note": "2p3/2 of Al in AlMe2Cl, bonded to 2 C and Cl, and to O of the surface; its sort is unchecked against measurements", "r²SCAN": 78.84, "HSE06": 78.81, "PBEsol": 78.7}, {"member": "AlCl3", "note": "2p3/2 of Al in AlCl3, bonded to 3 Cl, and to F of the surface; its sort is unchecked against measurements", "r²SCAN": 81.79, "HSE06": 81.79, "PBEsol": 81.46}], "agreement": {"margin": 0.1, "all methods": {"on_each_member's_sign": {"agree": 3, "disagree": 0}, "on_each_pair's_order": {"agree": 3, "disagree": 0}}, "HSE06 against r²SCAN": {"on_each_member's_sign": {"agree": 3, "disagree": 0}, "on_each_pair's_order": {"agree": 3, "disagree": 0}, "mean_difference": -0.0233, "mean_absolute_difference_as_percent_of_the_mean_size": 0.0, "mean_absolute_difference_in_changes_between_members_as_percent_of_their_mean_size": 1.1}, "PBEsol against r²SCAN": {"on_each_member's_sign": {"agree": 3, "disagree": 0}, "on_each_pair's_order": {"agree": 3, "disagree": 0}, "mean_difference": -0.193, "mean_absolute_difference_as_percent_of_the_mean_size": 0.2, "mean_absolute_difference_in_changes_between_members_as_percent_of_their_mean_size": 6.3}}}, {"quantity": "shift of the named atom's line from the free molecule's, in eV", "methods_and_checks": ["Plane-wave PAW DFT in VASP 6.6.1, as the difference of total energies with and without a core hole, corrected on a surface for the hole's periodic images. Each functional takes the same structure, which r²SCAN+rVV10 in our DFT code relaxed, mostly from a learned potential's proposal. Each element's binding energies are tied to one measured line, so the functionals' agreement on their size shows little, and it's their changes between members that test them. The runs have a frozen core, and on our test molecules r²SCAN's 2p shifts of Al, Si, P and S were on average 6 to 7% larger than all-electron PySCF's, by up to 0.6 eV, and some metals' were off by as large a share or more. A small shift whose initial- and final-state parts nearly cancel can be off by a larger one. A member with unlike atoms of an element gives the sort that its note names. Unless the quantity names an element, that atom can be of another element from one member to the next, as the one that binds comes first. Outside metals each face has its own zero, its vacuum level, so a change of binding energy between faces includes that of their potentials, and spectra wouldn't show it as it stands. Members can differ in their site and coverage, and their own records have the known errors."], "members": [{"member": "AlMe3", "note": "2p3/2 of Al in AlMe3, bonded to 3 C, and to O of the surface; counted from free AlMe3's Al bonded to 3 C; its sort is unchecked against measurements", "r²SCAN": -1.07, "HSE06": -1.07, "PBEsol": -1.16}, {"member": "AlMe2Cl", "note": "2p3/2 of Al in AlMe2Cl, bonded to 2 C and Cl, and to O of the surface; counted from free AlMe2Cl's Al bonded to 2 C and Cl; its sort is unchecked against measurements", "r²SCAN": -1.62, "HSE06": -1.62, "PBEsol": -1.67}, {"member": "AlCl3", "note": "2p3/2 of Al in AlCl3, bonded to 3 Cl, and to F of the surface; counted from free AlCl3's Al bonded to 3 Cl; its sort is unchecked against measurements", "r²SCAN": -0.85, "HSE06": -0.85, "PBEsol": -0.95}], "agreement": {"margin": 0.1, "all methods": {"on_each_member's_sign": {"agree": 3, "disagree": 0}, "on_each_pair's_order": {"agree": 3, "disagree": 0}}, "HSE06 against r²SCAN": {"on_each_member's_sign": {"agree": 3, "disagree": 0}, "on_each_pair's_order": {"agree": 3, "disagree": 0}, "mean_difference": 0.0, "mean_absolute_difference_as_percent_of_the_mean_size": 0.0, "mean_absolute_difference_in_changes_between_members_as_percent_of_their_mean_size": 0.0}, "PBEsol against r²SCAN": {"on_each_member's_sign": {"agree": 3, "disagree": 0}, "on_each_pair's_order": {"agree": 3, "disagree": 0}, "mean_difference": -0.08, "mean_absolute_difference_as_percent_of_the_mean_size": 6.8, "mean_absolute_difference_in_changes_between_members_as_percent_of_their_mean_size": 6.5}}}, {"quantity": "C 1s binding energy from the clean face's vacuum level, in eV", "methods_and_checks": ["Plane-wave PAW DFT in VASP 6.6.1, as the difference of total energies with and without a core hole, corrected on a surface for the hole's periodic images. Each functional takes the same structure, which r²SCAN+rVV10 in our DFT code relaxed, mostly from a learned potential's proposal. Each element's binding energies are tied to one measured line, so the functionals' agreement on their size shows little, and it's their changes between members that test them. The runs have a frozen core, and on our test molecules r²SCAN's 2p shifts of Al, Si, P and S were on average 6 to 7% larger than all-electron PySCF's, by up to 0.6 eV, and some metals' were off by as large a share or more. A small shift whose initial- and final-state parts nearly cancel can be off by a larger one. A member with unlike atoms of an element gives the sort that its note names. Unless the quantity names an element, that atom can be of another element from one member to the next, as the one that binds comes first. Outside metals each face has its own zero, its vacuum level, so a change of binding energy between faces includes that of their potentials, and spectra wouldn't show it as it stands. Members can differ in their site and coverage, and their own records have the known errors."], "members": [{"member": "AlMe3", "note": "1s of C in AlMe3, bonded to 3 H and Al, and to Hf of the surface; its sort is unchecked against measurements", "r²SCAN": 289.17, "HSE06": 289.24, "PBEsol": 289.2}, {"member": "AlMe2Cl", "note": "1s of C in AlMe2Cl, bonded to 3 H and Al; the mean of 1 at 288.26 and 1 at 288.73 in r²SCAN; its sort is unchecked against measurements", "r²SCAN": 288.49, "HSE06": 288.55, "PBEsol": 288.56}], "agreement": {"margin": 0.1, "all methods": {"on_each_member's_sign": {"agree": 2, "disagree": 0}, "on_each_pair's_order": {"agree": 1, "disagree": 0}}, "HSE06 against r²SCAN": {"on_each_member's_sign": {"agree": 2, "disagree": 0}, "on_each_pair's_order": {"agree": 1, "disagree": 0}, "mean_difference": 0.065, "mean_absolute_difference_as_percent_of_the_mean_size": 0.0, "mean_absolute_difference_in_changes_between_members_as_percent_of_their_mean_size": 1.5}, "PBEsol against r²SCAN": {"on_each_member's_sign": {"agree": 2, "disagree": 0}, "on_each_pair's_order": {"agree": 1, "disagree": 0}, "mean_difference": 0.05, "mean_absolute_difference_as_percent_of_the_mean_size": 0.0, "mean_absolute_difference_in_changes_between_members_as_percent_of_their_mean_size": 5.9}}}, {"quantity": "shift from the substrate's own line, of a surface atom that the species has changed, in eV", "methods_and_checks": ["Plane-wave PAW DFT in VASP 6.6.1, as the difference of total energies with and without a core hole, corrected on a surface for the hole's periodic images. Each functional takes the same structure, which r²SCAN+rVV10 in our DFT code relaxed, mostly from a learned potential's proposal. Each element's binding energies are tied to one measured line, so the functionals' agreement on their size shows little, and it's their changes between members that test them. The runs have a frozen core, and on our test molecules r²SCAN's 2p shifts of Al, Si, P and S were on average 6 to 7% larger than all-electron PySCF's, by up to 0.6 eV, and some metals' were off by as large a share or more. A small shift whose initial- and final-state parts nearly cancel can be off by a larger one. A member with unlike atoms of an element gives the sort that its note names. Unless the quantity names an element, that atom can be of another element from one member to the next, as the one that binds comes first. Outside metals each face has its own zero, its vacuum level, so a change of binding energy between faces includes that of their potentials, and spectra wouldn't show it as it stands. Members can differ in their site and coverage, and their own records have the known errors."], "members": [{"member": "AlMe3", "note": "4f7/2 of surface Hf bonded to 5 O and F, and to C of the species; its sort is unchecked against measurements", "r²SCAN": 0.78, "HSE06": 0.83, "PBEsol": 0.7}, {"member": "AlMe2Cl", "note": "4f7/2 of surface Hf bonded to 5 O and F, and to Cl of the species; its sort is unchecked against measurements", "r²SCAN": 0.82, "HSE06": 0.86, "PBEsol": 0.74}, {"member": "AlCl3", "note": "4f7/2 of surface Hf bonded to 3 O and 3 F, and to Cl of the species; its sort is unchecked against measurements", "r²SCAN": 0.79, "HSE06": 0.82, "PBEsol": 0.73}], "agreement": {"margin": 0.1, "all methods": {"on_each_member's_sign": {"agree": 3, "disagree": 0}, "on_each_pair's_order": {"agree": 0, "disagree": 0, "too_close_to_tell": 3}}, "HSE06 against r²SCAN": {"on_each_member's_sign": {"agree": 3, "disagree": 0}, "on_each_pair's_order": {"agree": 0, "disagree": 0, "too_close_to_tell": 3}, "mean_difference": 0.04, "mean_absolute_difference_as_percent_of_the_mean_size": 5.0, "mean_absolute_difference_in_changes_between_members_as_percent_of_their_mean_size": null}, "PBEsol against r²SCAN": {"on_each_member's_sign": {"agree": 3, "disagree": 0}, "on_each_pair's_order": {"agree": 0, "disagree": 0, "too_close_to_tell": 3}, "mean_difference": -0.0733, "mean_absolute_difference_as_percent_of_the_mean_size": 9.2, "mean_absolute_difference_in_changes_between_members_as_percent_of_their_mean_size": null}}}, {"quantity": "Cl 2p3/2 binding energy from the clean face's vacuum level, in eV", "methods_and_checks": ["Plane-wave PAW DFT in VASP 6.6.1, as the difference of total energies with and without a core hole, corrected on a surface for the hole's periodic images. Each functional takes the same structure, which r²SCAN+rVV10 in our DFT code relaxed, mostly from a learned potential's proposal. Each element's binding energies are tied to one measured line, so the functionals' agreement on their size shows little, and it's their changes between members that test them. The runs have a frozen core, and on our test molecules r²SCAN's 2p shifts of Al, Si, P and S were on average 6 to 7% larger than all-electron PySCF's, by up to 0.6 eV, and some metals' were off by as large a share or more. A small shift whose initial- and final-state parts nearly cancel can be off by a larger one. A member with unlike atoms of an element gives the sort that its note names. Unless the quantity names an element, that atom can be of another element from one member to the next, as the one that binds comes first. Outside metals each face has its own zero, its vacuum level, so a change of binding energy between faces includes that of their potentials, and spectra wouldn't show it as it stands. Members can differ in their site and coverage, and their own records have the known errors."], "members": [{"member": "AlMe2Cl", "note": "2p3/2 of Cl in AlMe2Cl, bonded to Al, and to Hf of the surface; its sort is unchecked against measurements", "r²SCAN": 204.7, "HSE06": 204.71, "PBEsol": 204.65}, {"member": "AlCl3", "note": "2p3/2 of Cl in AlCl3, bonded to Al, and to Hf of the surface; its sort is unchecked against measurements", "r²SCAN": 205.91, "HSE06": 205.95, "PBEsol": 205.86}], "agreement": {"margin": 0.1, "all methods": {"on_each_member's_sign": {"agree": 2, "disagree": 0}, "on_each_pair's_order": {"agree": 1, "disagree": 0}}, "HSE06 against r²SCAN": {"on_each_member's_sign": {"agree": 2, "disagree": 0}, "on_each_pair's_order": {"agree": 1, "disagree": 0}, "mean_difference": 0.025, "mean_absolute_difference_as_percent_of_the_mean_size": 0.0, "mean_absolute_difference_in_changes_between_members_as_percent_of_their_mean_size": 2.5}, "PBEsol against r²SCAN": {"on_each_member's_sign": {"agree": 2, "disagree": 0}, "on_each_pair's_order": {"agree": 1, "disagree": 0}, "mean_difference": -0.05, "mean_absolute_difference_as_percent_of_the_mean_size": 0.0, "mean_absolute_difference_in_changes_between_members_as_percent_of_their_mean_size": 0.0}}}]}